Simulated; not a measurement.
{"formula": "Ba2CoGe2O7", "space_group": "P-42_1m", "property": "electronic permittivity and Born charges", "method": {"name": "HSE06 perturbation theory, with the ions held, on the structure from r²SCAN+U (U = 2.3 eV on Co), in its magnetic order", "program": "dft", "known_error": "In our tests of HSE06 on 15 magnetic insulators, beside four in which it gave no value or didn't finish, the electronic permittivity was typically 6% from the measured one, and no crystal's mean error was much over 10%, except in two compounds of Eu, whose values were 20 and 51% too high."}, "notes": ["The indices and the reflectance, at normal incidence, hold well below the gap and above the vibrations, and the polarisability is by Clausius and Mossotti's relation. A single permittivity is a mean over directions, and the single index and the reflectance follow from the mean electronic permittivity. The principal indices are listed lowest first, and the birefringence is their spread.", "Tensors have x along a and y in the plane of a and b, and a Born tensor is that of the atom at its site's listed position, with a row for each direction of the field. An element's sites are numbered in the structure's order.", "The structure's stability wasn't tested in HSE06.", "The remaining notes are on the crystal's structure and ground state.", "In our tests on oxides, the gap in r²SCAN with a U missed measured ones by 0.5 eV on average, and was about as often too wide as too narrow.", "r²SCAN+U can choose the wrong magnetic order, or give one to a crystal that really has none."], "values": {"electronic_permittivity": 3.05, "refractive_index": 1.75, "principal_refractive_indices": [1.743, 1.746, 1.746], "birefringence": 0.004, "reflectance_below_the_gap": 0.074, "electronic_polarisability_Å3_per_formula_unit": 19.0, "electronic_permittivity_tensor": [[3.05, 0, 0], [0, 3.05, 0], [0, 0, 3.04]], "born_charges_e": [{"site": "Ba", "mean": 2.65, "tensor": [[2.55, 0.34, -0.11], [0.34, 2.55, -0.11], [-0.02, -0.02, 2.85]]}, {"site": "Co", "mean": 2.11, "tensor": [[2.49, -0.02, 0], [0.02, 2.49, 0], [0, 0, 1.37]]}, {"site": "Ge", "mean": 3.06, "tensor": [[3.08, 0.04, 0.02], [0.04, 3.08, 0.02], [0, 0, 3.0]]}, {"site": "O1", "mean": -2.1, "tensor": [[-2.28, 0.84, 0], [0.84, -2.28, 0], [0, 0, -1.74]]}, {"site": "O2", "mean": -1.88, "tensor": [[-1.66, -0.13, -0.04], [-0.13, -1.66, -0.04], [-0.01, -0.01, -2.33]]}, {"site": "O3", "mean": -1.92, "tensor": [[-1.74, -0.28, 0.14], [-0.35, -2.34, -0.02], [0.12, 0.04, -1.67]]}]}, "structure": {"cell": {"a": 8.398, "c": 5.564}, "sites": [["Ba", "4e", 0.1653, 0.6653, 0.4923], ["Co", "2a", 0, 0, 0], ["Ge", "4e", 0.3592, 0.8592, 0.0397], ["O", "2c", 0, 0.5, 0.8411], ["O", "4e", 0.3616, 0.8616, 0.7297], ["O", "8f", 0.0795, 0.1843, 0.8123]], "relaxed_in": "r²SCAN+U (U = 2.3 eV on Co)", "starting_structure": "a measured one from the Crystallography Open Database"}, "ground_state": {"method": "r²SCAN+U", "program": "dft", "energy_above_hull_meV_per_atom": 0, "magnetic_order": "antiferromagnetic"}, "run_times": {"this_property": ["HSE06 single point (24 atoms, 16 k-points, spin-polarised): 3.4 min on 16 vCPUs (AMD EPYC).", "HSE06 DFPT permittivity and Born charges with their ground state (24 atoms, 16 k-points, spin-polarised): 14 min on 32 vCPUs (AMD EPYC).", "Together these used 8.4 vCPU-hours."]}}